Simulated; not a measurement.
{"formula": "LaCe2YP4", "space_group": "P2/m", "property": "relaxed structure and formation energy", "method": {"name": "r²SCAN", "program": "dft", "known_error": "On compounds other than oxides and halides in our tests, it missed measured formation enthalpies by 0.06 eV per atom and volumes by 1.6% on average. Its competing phases and elements may have used any of our builds. Put on one zero, their energies agreed within 0.13 meV per atom in nine of ten, but about one magnetic run in fifty ended in another state."}, "notes": ["A learned potential took the relaxation's first steps, and DFT finished it. No distortion of lower symmetry was looked for, except any that an order of spins or orbitals brings, so the crystal may be unstable against one.", "The hull is built from a list of measured and predicted phases of these elements, in the same method. Most of those were relaxed by a learned potential and then loosely by DFT, which in a few left the potential's cell as it was.", "In our tests the cohesive energies of 22 transition metals missed by 0.4 eV per atom on average, and a compound carries its elements' errors in proportion.", "The states at the Fermi level are averaged over about 0.1 eV.", "A label such as Ce1 counts that element's sites, in the structure's order.", "Our list of phases has no other structure of this formula, so none was compared.", "r²SCAN leaves the 4f electron of trivalent Ce at the Fermi level, which can make an insulator a metal. A partly filled 4f shell has several states in r²SCAN, and a calculation can end in one that is up to 0.1 eV per atom above the lowest.", "r²SCAN can give a metal moments that are too large, or that the real one lacks, and can choose the wrong order.", "The moment on Ce is the spin alone, without the orbital moment, which opposes the spin and is usually larger."], "caution": "Some of these results are doubtful; see the notes after them.", "values": {"formation_energy_eV_per_atom": -1.795, "energy_above_hull_meV_per_atom": 13, "cohesive_energy_eV_per_atom": 5.49, "band_gap_eV": 0.0, "states_at_fermi_level_per_eV_per_atom": 0.76, "unenhanced_sommerfeld_coefficient_mJ_per_K2_per_mol_of_atoms": 1.78, "density_g_per_cm3": 5.11, "volume_Å3_per_atom": 25.65, "magnetic_order": "ferromagnetic", "kind_of_order_is_decided_in_this_method": false, "net_moment_μB_per_formula_unit": 1.71, "dimensions_of_bonding": 3, "is_polar": false, "nearest_neighbours_Å": {"Y–P": 2.91, "Ce–P": 2.92, "La–P": 2.98}, "neighbours": {"La": "6 P at 2.98 Å [LaP₆ octahedron]", "Ce1": "6 P at 2.98 Å [CeP₆ octahedron]", "Ce2": "6 P at 2.92 Å [CeP₆ octahedron]", "Y": "6 P (2 at 2.91 and 4 at 2.92 Å) [YP₆ octahedron]", "P1": "2 Y at 2.92 Å, 3 Ce (1 at 2.92 and 2 at 2.98 Å) and 1 La at 2.98 Å", "P2": "1 Y at 2.91 Å, 3 Ce (2 at 2.92 and 1 at 2.98 Å) and 2 La at 2.98 Å"}, "lowest_mixture_of_other_formulas": [{"formula": "LaCe2P3", "space_group": "P-3m1", "share_of_atoms": 0.75, "formation_energy_eV_per_atom": -1.786, "structure_is_from": "OQMD"}, {"formula": "YP", "space_group": "Fm-3m", "share_of_atoms": 0.25, "formation_energy_eV_per_atom": -1.872, "structure_is_from": "the Materials Project"}], "energy_above_that_mixture_meV_per_atom": 13}, "structure": {"cell": {"a": 7.219, "b": 4.171, "c": 7.226, "beta": 109.45}, "sites": [["La", "1a", 0, 0, 0], ["Ce", "1e", 0.5, 0.5, 0], ["Ce", "1g", 0.5, 0, 0.5], ["Y", "1f", 0, 0.5, 0.5], ["P", "2m", 0.2471, 0, 0.742], ["P", "2n", 0.2524, 0.5, 0.2582]], "relaxed_in": "r²SCAN", "before_relaxation": {"source": "a calculated one from the Alexandria database", "space_group": "P2/m", "cell": {"a": 7.125, "b": 4.118, "c": 7.135, "beta": 109.44}, "sites": [["La", "1a", 0, 0, 0], ["Ce", "1e", 0.5, 0.5, 0], ["Ce", "1g", 0.5, 0, 0.5], ["Y", "1f", 0, 0.5, 0.5], ["P", "2m", 0.2526, 0, 0.7442], ["P", "2n", 0.2579, 0.5, 0.2597]]}}, "notes_on_the_results": {"notes": ["Through its 6 P, La shares edges with 2 La, 6 Ce and 4 Y, and corners with 6 Ce. Through its 6 P, Ce1 shares edges with 4 La, 6 Ce and 2 Y, and corners with 6 Y. Through its 6 P, Ce2 shares edges with 2 La, 6 Ce and 4 Y, and corners with 6 La. Through its 6 P, Y shares edges with 4 La, 6 Ce and 2 Y, and corners with 6 Ce.", "The formation energy is relative to double hcp La, fcc Ce, hcp Y (ferromagnetic in r²SCAN, unlike the real metal; the moments lower that metal by about 40 meV per Y atom) and black P (measured enthalpies usually start from red P or else from white P, which lies higher).", "The magnetic order is undecided, since the lowest states are too close to rank with confidence."]}, "run_times": {"relaxation_and_ground_state": ["The learned potential PET-MAD, first guess at the structure, which DFT may not use (8 atoms): 11 s on 4 vCPUs (AMD EPYC).", "r²SCAN single point, 3 runs (8 atoms): from 12 s (144 k-points, light settings) to 20 s (144 k-points, spin-polarised, light settings) on 4 vCPUs (Intel Xeon), summing to 46 s.", "r²SCAN single point, 19 runs (spin-polarised): from 10 s (8 atoms, 200 k-points, light settings) to 73 s (16 atoms, 96 k-points, light settings) on 16 vCPUs (Intel Xeon), summing to 10 min.", "r²SCAN relaxation (8 atoms, 224 k-points, spin-polarised, 6 steps): 26 s on 16 vCPUs (Intel Xeon).", "r²SCAN single point (8 atoms, 144 k-points, spin-polarised, light settings): 76 s on 4 vCPUs (Intel Xeon).", "r²SCAN single point with band energies (8 atoms, 432 k-points, bands at 299 k-points, spin-polarised): 20 s on 16 vCPUs (AMD EPYC).", "Together these used 3.0 vCPU-hours."]}}